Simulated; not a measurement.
{"reaction": "[VOF₅]²⁻ + H⁺ + e⁻ ⇌ [VF₅(OH)]²⁻", "what": "Reduction of V(V) with 5 × fluoride, at a net charge of −2, to V(IV), with a proton for each electron", "ligand": {"name": "fluoride", "as_a_neutral_molecule": "HF", "SMILES_without_its_movable_protons,_and_with_its_donors_numbered": "[F-:1]"}, "about": "An equilibrium in water at 25 °C and infinite dilution, of the sort that decides what wet etches, cleans and polishes dissolve and keep in solution. A complex here has one central atom, and is given in its lowest form found, with whatever number of bound waters that has. Ions and ligands are crossed to fill series, so many of these species would really precipitate, polymerise or react further, or form too slowly to be seen, and none of that is considered.", "series": ["Reduction of M(V) with 5 × fluoride, at a net charge of −2, to M(IV), with a proton for each electron", "Reduction of V(V) with 5 × L, at a net charge of −2, to V(IV), with a proton for each electron", "Reduction of V(V) with n × fluoride, at a net charge of −2, to V(IV), with a proton for each electron", "Reduction of V(V) with 5 × fluoride, at a net charge of q, to V(IV), with a proton for each electron"], "method": {"solvent": "There are two models of the water, both inside a continuum. The fuller one gives each solute 12 explicit outer waters, beyond any that are bound to its centre. The other has no outer waters. The continuum has no hydrogen bonds, and hydrates small or highly charged ions too weakly, so without outer waters a reaction that neutralises charge is often too favourable by many powers of ten.", "structures": "The learned potential OrbMol-v2, with a cheap continuum and corrections from DFT, searched the number of bound waters, the donors, the protons' places, the shape and the conformation. The lowest forms were then relaxed in B3LYP-D4 by PySCF, in C-PCM water with SMD's radii, with def2-SVP on H to F, def2-TZVP on heavier atoms (less the main groups' f functions), and diffuse functions on N, chalcogens and halogens. They were ranked by their free energy in ωB97M-V, the main method, less 8 kJ/mol for each bound water, which is our estimate of its gain from outer waters. The lowest was given outer waters, as were any close second and any likely form with one or two more bound waters, which may last only among outer ones. The lowest of those was then taken, by that method and the potential's vibrations, or by DFT's own where those were in doubt. It's used in every method. The model with no outer waters uses the form from which that cluster was begun, which needn't be its own lowest. Except under its clusters, a species is described below as it is with no outer waters.", "outer_waters": "The learned potential searched about 250 arrangements of the outer waters on that form, and B3LYP-D4 relaxed the whole of the likeliest cluster in which the solute keeps its protons and ligands. Its vibrations are from one-sided differences of DFT's forces, less the potential's estimate of their anharmonic error. A solute X has the chemical potential of X(H₂O)₁₂, less that of (H₂O)₁₂ at a twelfth of the liquid's concentration. One minimum so stands for the liquid's many arrangements. Bound waters may come off as it relaxes, which leaves more than 12 outer ones, and those further ones are subtracted at water's own chemical potential. The solute's conformation isn't searched again among the waters, so it may keep an inner hydrogen bond that they would really open. A free ligand, or an ion with only water's ligands, usually has the mean of two or three independent searches. Any CCSD(T) value with outer waters is ωB97M-V's, plus what CCSD(T) changes in the reaction without them, in which each proton is for this counted as H₃O⁺ less H₂O. There is none if a species has another form among the waters.", "free_energies": "All methods share the terms for nuclear motion: a rigid rotor with B3LYP-D4's unscaled harmonic vibrations, from differences of its forces, with Grimme's free-rotor entropy for modes under about 100 cm⁻¹. Small imaginary wavenumbers, which waters' nearly free turns often give, count as real. The terms include the spin's multiplicity and the symmetry number, which for a complex and its clusters is that of its donors on the nearest ideal polyhedron, halved if it's chiral and its ligand isn't. A linear complex has the whole molecule's, if that is larger. Other forms, conformers and orbital degeneracy aren't counted. Solutes are at 1 mol/L, and water is the pure liquid.", "stand_ins": "So it searched again, with a closed-shell element standing in for the centre, for the forms and outer waters of [VOF₅]²⁻, and for the forms and outer waters of [VF₅(OH)]²⁻. DFT relaxed both results with the real element, and the second was taken if it was clearly lower or a new form.", "energies": "Final energies are single points by PySCF, in the def2-TZVPD basis with density fitting, in SMD's continuum of water at 25 °C, with SMD18's radii for Br and I and at least 2 Å for each metal. Elements past Kr have def2's scalar-relativistic core potentials, and there is no other relativity, no spin–orbit coupling and no counterpoise correction. The second continuum is C-PCM, with 1.2 times the van der Waals radii (1.32 Å for H, and at least 2.4 Å for metals) and no surface tensions. The values in a vacuum are on the same structures. There most ions with two or more negative charges don't bind their last electrons, which only the basis holds in. Open shells are unrestricted. Several fillings of the centre's open shell were tried where its levels lie close.", "water": "With outer waters, a water molecule's chemical potential is the step from (H₂O)₁₂ to (H₂O)₁₃, by the means of about 16 searches of each. Without them, it's that of one molecule in the continuum, at 55.34 mol/L.", "electrons": "The electron is at the standard hydrogen electrode, with H₂ gas at 1 bar calculated in the same method.", "properties": "Charges, spins and Wiberg's bond orders are of ωB97M-V's orbitals in SMD, in intrinsic atomic orbitals that are built on the free atoms' Hartree–Fock orbitals. The frontier levels are that calculation's too, where the lowest empty one is often a diffuse state, and the dipole is about the centre of mass.", "tests": "Of 464 species that were searched again with twice the starts, 13 came out over 14 kJ/mol lower with outer waters, which is 2.5 powers of ten in a constant, and 13 as much higher. The largest fall was 25 kJ/mol. Of 925 searches of outer waters on ions that had several, 1 ended over 25 kJ/mol above their middle one, or the lower of two. Such a stray is left out, but wouldn't be noticed in a complex with a ligand, which nearly always has only one. In 189 reactions with no outer waters, ωB97M-V/def2-QZVPPD was 2.9 kJ/mol from the main method on average (4.2% of their free energies' mean size). In 189 reactions with no outer waters, ωB97M-V by Psi4 was 0.9 kJ/mol from the main method on average (1.3% of their free energies' mean size).", "runs": "The runs below include those on rival forms, whose warnings needn't apply to the forms that are used."}, "results": [{"model": "with 12 outer waters", "equation": "[VOF₅]²⁻ + H⁺ + e⁻ ⇌ [VF₅(OH)]²⁻", "known_error": "Against 76 potentials that were measured, or follow from measured constants, ωB97M-V's values with 12 outer waters were 0.20 V off on average (34% of their mean size), with a mean error of +0.12. The other methods' average misses were: PBE0-D3(BJ) 0.19, r²SCAN-D4 0.31, CCSD(T) 0.08 (on 12). Between like-charged cases that differ only in the ion or the ligand, the 104 changes were off by 35% of their measured mean size, and 96% of the 83 of 0.2 V or more had the right sign. Within one oxidation state, the 46 changes were off by 14% of their measured mean size, and 100% of the 35 of 0.2 V or more had the right sign. The check of ωB97M-V, whose marks were 0.3 V, 50% and 85%, was passed. For the 2 with this case's charges, the mean error was −0.12. Too few have this ion or this ligand to give an error for those.", "scatter": "Independent searches of one solute's outer waters scatter by about 6 kJ/mol, which here is a standard deviation of about 0.08 in the value.", "standard potential against the hydrogen electrode, in V": {"ωB97M-V": 0.99, "PBE0-D3(BJ)": 0.85, "r²SCAN-D4": 0.3}, "agreement": "The 3 methods agree in sign, and span 0.69, or 70% of ωB97M-V's value. They share the structures and the model of the water, whose errors aren't in that spread."}, {"model": "with no outer waters", "equation": "[VOF₅]²⁻ + H⁺ + e⁻ ⇌ [VF₅(OH)]²⁻", "known_error": "Against 76 potentials that were measured, or follow from measured constants, ωB97M-V's values with no outer waters were 0.47 V off on average (83% of their mean size), with a mean error of +0.43. The other methods' average misses were: PBE0-D3(BJ) 0.36, r²SCAN-D4 0.27, LC-ωPBE-D3(BJ) 0.44, CCSD(T) 0.29 (on 12). Between like-charged cases that differ only in the ion or the ligand, the 104 changes were off by 29% of their measured mean size, and 99% of the 83 of 0.2 V or more had the right sign. Within one oxidation state, the 46 changes were off by 18% of their measured mean size, and 100% of the 35 of 0.2 V or more had the right sign. The check of ωB97M-V, whose marks were 0.3 V, 50% and 85%, was missed. For the 2 with this case's charges, the mean error was −0.19. Too few have this ion or this ligand to give an error for those.", "standard potential against the hydrogen electrode, in V": {"ωB97M-V": 1.1, "PBE0-D3(BJ)": 0.96, "r²SCAN-D4": 0.35, "LC-ωPBE-D3(BJ)": 1.05}, "agreement": "The 4 methods agree in sign, and span 0.75, or 68% of ωB97M-V's value. They share the structures and the model of the water, whose errors aren't in that spread.", "in_another_continuum": {"ωB97M-V in C-PCM": 1.05}}], "change_per_unit_of_pH_V": -0.059, "free_energy's_parts_kJ_per_mol, with H₂ as the reductant": {"ωB97M-V energy in a vacuum": -124.2, "ωB97M-V SMD solvation": -6.4, "B3LYP-D4 nuclear motion, with spin and symmetry": 24.7, "total with no outer waters": -105.9, "ωB97M-V change to the model with outer waters": 10.2, "total with 12 outer waters": -95.8}, "species": [{"species": "[VOF₅]²⁻", "spin": "singlet", "coordination_number": 6, "shape": "octahedral", "opposite_each_other": ["F and F", "F and F", "F and O"], "bonds_to_the_centre": [{"donor": "F", "B3LYP-D4_lengths_Å": [1.851, 1.851, 1.851, 1.851, 2.023], "ωB97M-V_bond_orders": [0.59, 0.59, 0.59, 0.59, 0.32]}, {"donor": "O", "B3LYP-D4_lengths_Å": [1.598], "ωB97M-V_bond_orders": [2.0]}], "ωB97M-V_charges_e": {"V": 1.65, "F, on average": -0.63, "O": -0.5}, "ωB97M-V_levels_eV": {"highest filled": -11.093, "lowest empty": -0.689}, "ωB97M-V_dipole_D": 3.13, "ωB97M-V_SMD_solvation_energy_kJ_per_mol": -871.0, "B3LYP-D4_zero_point_energy_kJ_per_mol": 33.5, "symmetry_number": 4, "searched": {"relaxations by the learned potential": 352, "constitutions ranked by DFT": 4, "forms that DFT began to relax": 9}, "B3LYP-D4_harmonic_wavenumbers_cm⁻¹": "147 148 193 280 284 287 298 327 330 331 432 508 508 554 982", "B3LYP-D4_atoms_Å": "V 0.000 0.000 0.000; F -0.370 1.814 -0.030; F -1.163 0.002 1.655; F -1.592 -0.321 -0.888; F 1.376 0.318 1.197; F 0.154 -1.814 0.334; O 0.918 0.002 -1.308", "its_clusters_with_outer_waters": [{"hydrogen_bonds_given_to_the_outer_waters": 0, "hydrogen_bonds_taken_from_them": 7, "ωB97M-V_charge_on_them_e": -0.4, "B3LYP-D4_bonds_to_the_centre_Å": {"F": [1.806, 1.835, 1.837, 1.884, 2.16], "O": [1.575]}, "ωB97M-V_chemical_potential_less_that_with_no_outer_waters_kJ_per_mol": -36.1}], "the_first_cluster's_B3LYP-D4_atoms_Å": "V 0.000 0.000 0.000; F 0.818 1.619 0.279; F -0.616 0.331 2.044; F -1.569 0.821 -0.354; F 1.486 -0.797 0.840; F -0.876 -1.592 0.270; O 0.482 -0.248 -1.479; O 4.834 2.103 1.517; H 4.247 1.458 1.989; H 5.641 1.605 1.315; O -2.888 1.599 2.570; H -2.045 1.132 2.352; H -2.815 1.803 3.514; O 0.249 -0.432 5.812; H -0.176 -0.964 5.082; H -0.451 -0.263 6.461; O 0.940 1.503 3.879; H 0.353 1.145 3.170; H 0.724 0.945 4.657; O 2.492 -1.770 6.606; H 1.643 -1.310 6.390; H 2.227 -2.624 6.981; O 3.122 0.348 2.722; H 2.625 -0.053 1.979; H 2.412 0.826 3.225; O 1.458 -2.986 2.511; H 2.227 -2.759 3.095; H 1.446 -2.267 1.846; O 3.531 -2.082 4.047; H 3.464 -1.182 3.653; H 3.192 -1.984 4.968; O -0.754 -1.749 3.696; H -0.009 -2.304 3.370; H -0.769 -0.997 3.055; O -0.191 -3.998 -0.983; H 0.333 -4.469 -0.297; H -0.436 -3.153 -0.562; O 1.331 -5.257 1.017; H 0.794 -5.898 1.507; H 1.415 -4.478 1.623; O 3.244 2.531 -0.753; H 2.378 2.207 -0.440; H 3.842 2.392 0.017"}, {"species": "[VF₅(OH)]²⁻", "spin": "doublet", "spins_tried": ["doublet"], "ωB97M-V_⟨S²⟩": 0.755, "coordination_number": 6, "shape": "octahedral", "opposite_each_other": ["F and F", "F and F", "F and OH"], "bonds_to_the_centre": [{"donor": "F", "B3LYP-D4_lengths_Å": [1.838, 1.838, 1.882, 1.887, 1.93], "ωB97M-V_bond_orders": [0.64, 0.64, 0.54, 0.53, 0.46]}, {"donor": "OH", "B3LYP-D4_lengths_Å": [1.874], "ωB97M-V_bond_orders": [0.77]}], "ωB97M-V_charges_e": {"V": 1.69, "F, on average": -0.64, "OH": -0.51}, "ωB97M-V_spin_on_the_centre": 0.97, "most_positive_proton": {"on": "O", "ωB97M-V_charge_e": 0.379, "B3LYP-D4_bond_length_Å": 0.971}, "ωB97M-V_levels_eV": {"highest filled": -9.593, "lowest empty": -0.222}, "ωB97M-V_dipole_D": 2.93, "ωB97M-V_SMD_solvation_energy_kJ_per_mol": -877.4, "B3LYP-D4_zero_point_energy_kJ_per_mol": 59.4, "symmetry_number": 4, "searched": {"relaxations by the learned potential": 352, "constitutions ranked by DFT": 6, "forms that DFT began to relax": 18}, "B3LYP-D4_harmonic_wavenumbers_cm⁻¹": "151 163 182 239 251 259 273 286 304 332 405 433 492 510 515 589 770 3772", "B3LYP-D4_atoms_Å": "V 0.000 0.000 0.000; F -0.917 0.450 1.581; F 0.177 -1.732 0.589; F 1.690 0.350 0.864; F 0.878 -0.460 -1.606; F 0.013 1.767 -0.507; O -1.652 -0.336 -0.819; H -1.531 -0.619 -1.740", "its_clusters_with_outer_waters": [{"hydrogen_bonds_given_to_the_outer_waters": 1, "hydrogen_bonds_taken_from_them": 7, "ωB97M-V_charge_on_them_e": -0.35, "B3LYP-D4_bonds_to_the_centre_Å": {"F": [1.807, 1.849, 1.875, 1.916, 1.993], "OH": [1.825]}, "ωB97M-V_chemical_potential_less_that_with_no_outer_waters_kJ_per_mol": -25.9}], "the_first_cluster's_B3LYP-D4_atoms_Å": "V 0.000 0.000 0.000; F -0.547 1.483 1.083; F 0.432 -0.903 1.504; F 1.867 0.695 0.048; F 0.598 -1.432 -1.052; F -0.139 1.088 -1.489; O -1.737 -0.540 -0.141; H -1.953 -1.050 -0.964; O -2.371 1.319 3.095; H -1.685 1.294 2.393; H -3.104 1.821 2.675; O 3.821 -0.564 1.364; H 3.097 -0.101 0.881; H 4.637 -0.185 1.005; O -0.006 -1.464 -3.702; H 0.371 -0.617 -4.037; H 0.300 -1.502 -2.771; O -1.332 2.825 5.146; H -1.707 2.305 4.392; H -1.066 3.668 4.752; O -4.185 2.740 1.495; H -3.468 3.160 0.945; H -4.847 3.427 1.662; O 1.182 0.943 -4.447; H 1.730 0.882 -5.243; H 1.824 1.068 -3.704; O -2.542 -1.614 -2.565; H -3.125 -0.844 -2.738; H -1.730 -1.473 -3.105; O -4.335 0.330 0.111; H -3.385 0.062 0.152; H -4.380 1.184 0.594; O -4.210 0.649 -2.564; H -5.071 0.754 -2.995; H -4.391 0.572 -1.588; O -2.054 3.543 0.061; H -1.451 2.856 0.418; H -2.184 3.273 -0.880; O -2.182 2.546 -2.533; H -2.941 1.923 -2.606; H -1.426 1.977 -2.279; O 2.921 1.289 -2.335; H 2.513 1.059 -1.464; H 3.689 0.703 -2.414"}], "run_times": ["a search by a learned potential (OrbMol-v2, with a cheap continuum), with single points and forces by B3LYP-D4 in C-PCM water in PySCF, 2 runs (10 to 11 atoms): 124 to 133 s each on 8 vCPUs (AMD EPYC, Intel Xeon).", "relaxation of the likeliest forms by B3LYP-D4 in C-PCM water, in PySCF, 4 runs (10 to 11 atoms): 66 to 447 s each on 8 vCPUs (AMD EPYC, Intel Xeon).", "a search by a learned potential (OrbMol-v2, with a cheap continuum and a closed-shell stand-in for the centre), with single points and forces by B3LYP-D4 in C-PCM water in PySCF, 2 runs (10 to 11 atoms): 135 to 162 s each on 8 vCPUs (AMD EPYC, Intel Xeon).", "a search by a learned potential (OrbMol-v2, with a cheap continuum), with single points by B3LYP-D4 in C-PCM water in PySCF (3 atoms): 18 s on 8 vCPUs (AMD EPYC).", "relaxation of the likeliest forms by B3LYP-D4 in C-PCM water, in PySCF (3 atoms): 17 s on 4 vCPUs (AMD EPYC).", "vibrations by B3LYP-D4 in C-PCM water, in PySCF, 4 runs (2 to 8 atoms): 5 to 237 s each on 4 vCPUs (AMD EPYC, Intel Xeon).", "def2-TZVPD single points in PySCF, in four functionals in SMD water, and in ωB97M-V also in C-PCM and a vacuum, 6 runs (2 to 8 atoms): 5 to 303 s each on 4 vCPUs (AMD EPYC, Intel Xeon).", "a search for forms with more bound waters by a learned potential (OrbMol-v2, with a cheap continuum), with single points by B3LYP-D4 in C-PCM water in PySCF (10 atoms): 32 s on 8 vCPUs (AMD EPYC).", "a search of outer waters by a learned potential (OrbMol-v2, with a cheap continuum), 2 runs (43 to 44 atoms): 545 to 736 s each on 32 vCPUs (AMD EPYC).", "relaxation with outer waters by B3LYP-D4 in C-PCM water, in PySCF, 4 runs (43 to 44 atoms): 750 to 2,134 s each on 16 vCPUs (AMD EPYC, Intel Xeon).", "a search of outer waters by a learned potential (OrbMol-v2, with a cheap continuum), with a closed-shell stand-in for the centre, 2 runs (43 to 44 atoms): 957 to 1,033 s each on 32 vCPUs (AMD EPYC).", "vibrations with outer waters by B3LYP-D4 in C-PCM water, in PySCF, 3 runs (43 to 44 atoms): 1,828 to 2,354 s each on 32 vCPUs (AMD EPYC, Intel Xeon).", "def2-TZVPD single points in PySCF, in three functionals in SMD water, 2 runs (43 to 44 atoms): 1,304 to 1,362 s each on 16 vCPUs (Intel Xeon).", "relaxation by B3LYP-D4 in C-PCM water, in PySCF (2 atoms): 17 s on 4 vCPUs (AMD EPYC)."]}